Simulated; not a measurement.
{"material": "amorphous SiO₂/largely crystalline HfO₂ with an oxide layer of 50% Ba and 50% Ga", "family": "dipole layers between amorphous silica and largely crystalline hafnia", "design": {"dopant": "Ga", "codopant": "Ba", "share": 50}, "added_cations_1e14_per_cm2": {"Ba": 3.63, "Ga": 3.63}, "method": "Learned potentials made this structure. NEP89 quenched the two films, and PET-MAD relaxed them, and then, with every mass set to 25 u, melted the middle of the stack at 5000 K, held it at 3200 K for 4.5 ps, cooled it to 1400 K in 9 ps and then to 100 K, and relaxed it. r²SCAN at 500 eV (PAW, Γ point, dipole correction) then relaxed it for up to 12 steps, towards 0.12 eV/Å. Atoms tagged 0 stayed where the potentials put them, and those tagged 2 moved as one body. The undoped stacks' and crystalline oxides' values were calculated beforehand in the DFT code, with the same PAW files. A threshold shift is the vacuum step of a blank, which is the same stack with a layer of HfO₂, less this stack's.", "check_against_measurements": "This method missed its check: for six elements, differences between mean shifts were 0.32 V off, where 0.25 was allowed and predicting no change gives 0.44. That supports a large change's direction, and not its size. The other quantities are unchecked. No measured shift was compared for Ba. No measured shift was compared for Ga.", "limits": "There is no silicon channel, gate metal or fixed charge, and the layer was put at the interface by hand. The potentials have no explicit long-range electrostatics. PET-MAD's energies favour large dipoles more than r²SCAN's do, so it probably exaggerates differences between layers. The slab's free faces can set its gap. The melt's height is fixed by an assumed volume for each oxide, which the added thickness mostly repeats.", "note": "This is one small glass. Its step scatters from glass to glass by 0.6 to 1.2 V, depending on the layer, so only the mean of many is a prediction. A state's shares are as the DFT code divides it among the atoms, and another division would give other shares.", "zero_of_the_shifts": "The blank only adds HfO₂ to HfO₂, which should shift nothing, yet its vacuum step lies 0.26 ± 0.05 V from that of the stack with no layer, for an unknown cause. So the zero of these shifts is unsure by about that much, and those from the blank were mostly more negative than the measured ones.", "threshold_shift_of_all_cells_V": {"mean": -0.695, "standard_error": 0.082, "cells": 128, "mean_from_the_stack_with_no_layer": -0.43}, "r2SCAN": {"vacuum_step_hafnia_less_silica_eV": 0.003, "slab_gap_eV": 3.765, "highest_filled_state_shares": {"O": 0.95, "Si": 0.0, "Hf": 0.05, "Ba": 0.0, "Ga": 0.0}, "lowest_empty_state_shares": {"O": 0.65, "Si": 0.11, "Hf": 0.09, "Ba": 0.07, "Ga": 0.08}, "threshold_shift_V": -1.926, "largest_force_left_eV_per_angstrom": 0.264, "dopants": {"Ba": {"effective_coordination_number": 5.35, "oxygen_bond_angstrom": 2.665, "share_of_its_oxygens_on_Si": 0.76, "share_of_its_oxygens_on_Hf": 0.24}, "Ga": {"effective_coordination_number": 3.86, "oxygen_bond_angstrom": 1.85, "share_of_its_oxygens_on_Si": 0.36, "share_of_its_oxygens_on_Hf": 0.5}}, "Si_O_Si_bridges": 43, "oxygens_on_one_Si": 10, "O_O_bonds": 0}, "structure_from_the_learned_potentials": {"cell_angstrom": [10.5, 10.5, 29.0], "elements": "O O O O O Si O Si O O O O Si O Si O Si O Si O O O O Si O Si Si Si O Si O O O Si O Si Si O Si Si O O Si O O Si O Si O O O O O O O Si Si O O O O Si O O O O O O Si O O Si O O O O Hf O Hf Hf Hf Hf O O O O O O O Hf O O O O O O Hf O Hf Hf O O O O O O Hf O O O O Hf O Hf O O O Hf O Hf O O O O Hf O O O O O Hf Hf Hf O O Hf Hf O O Hf O Hf Hf Hf O Ba O O Ga O Ga O Ba O O O O O Ba Ga Ba Ga", "tags": "111010001010100110011111111010010001111111010010001100111010000001000010112111222221212221211121221211112122112121212222221122122212111112112112111111111111111111", "positions_angstrom": [[4.503, 0.992, 10.489], [2.681, 7.632, 9.836], [8.585, 4.915, 12.687], [7.817, 4.798, 7.957], [0.361, 3.758, 11.885], [1.522, 1.25, 6.206], [5.402, 3.393, 7.7], [4.64, 0.647, 6.337], [9.23, 1.022, 15.65], [2.52, 8.545, 5.386], [4.296, 4.451, 9.741], [1.077, 5.396, 6.687], [5.575, 0.33, 9.39], [9.558, 6.74, 7.918], [8.636, 4.002, 6.801], [6.965, 1.026, 9.808], [3.618, 7.219, 11.098], [3.071, 0.876, 6.092], [10.462, 2.067, 8.56], [5.885, 9.229, 9.574], [1.075, 8.781, 13.349], [7.545, 6.959, 9.545], [7.658, 9.659, 16.409], [9.808, 5.082, 11.75], [8.335, 1.947, 11.878], [0.063, 7.525, 13.477], [7.772, 0.394, 15.336], [1.106, 8.886, 6.104], [6.892, 8.304, 11.85], [4.436, 5.568, 5.705], [0.708, 10.421, 5.643], [0.798, 3.195, 9.431], [4.964, 9.688, 5.704], [10.241, 6.297, 6.499], [1.336, 2.779, 5.601], [8.077, 9.18, 12.546], [3.965, 4.428, 11.303], [8.733, 9.993, 11.302], [2.961, 0.484, 10.902], [8.377, 0.992, 10.633], [3.106, 5.766, 11.636], [9.463, 5.254, 10.147], [2.011, 4.146, 6.233], [9.505, 1.173, 9.464], [1.316, 8.785, 7.73], [4.153, 4.334, 8.185], [1.516, 1.326, 10.949], [5.995, 3.208, 6.176], [0.04, 7.7, 5.721], [4.352, 5.691, 7.326], [2.834, 3.273, 11.485], [0.26, 6.352, 12.323], [7.597, 3.036, 6.07], [9.241, 5.176, 5.831], [2.728, 10.087, 9.569], [1.361, 2.957, 10.889], [6.436, 7.864, 10.299], [9.753, 3.099, 7.542], [5.143, 6.934, 10.556], [5.626, 4.54, 5.311], [3.855, 8.33, 7.625], [4.02, 8.399, 5.995], [4.667, 7.1, 5.259], [5.421, 1.825, 5.572], [1.115, 1.322, 7.751], [3.105, 0.177, 12.466], [2.792, 3.655, 7.586], [5.012, 0.698, 7.922], [2.661, 8.774, 8.647], [3.067, 4.83, 5.191], [5.116, 4.14, 12.332], [8.626, 5.834, 8.887], [1.927, 0.554, 20.161], [5.718, 1.256, 20.197], [2.221, 1.952, 23.808], [4.833, 2.462, 17.851], [3.915, 6.934, 19.728], [0.383, 5.853, 17.78], [7.471, 8.349, 23.381], [2.219, 5.763, 22.285], [0.47, 8.35, 23.383], [0.471, 3.099, 23.383], [7.471, 6.876, 21.993], [2.55, 8.312, 19.848], [0.47, 9.601, 21.798], [7.001, 9.185, 18.895], [0.471, 1.628, 21.993], [5.722, 7.204, 23.807], [0.471, 4.351, 21.8], [4.304, 5.89, 16.539], [9.218, 9.643, 23.754], [7.708, 6.763, 17.996], [3.547, 10.393, 18.021], [4.049, 5.367, 18.421], [9.22, 1.952, 23.806], [8.48, 3.883, 16.576], [3.971, 8.349, 23.384], [7.47, 1.626, 21.992], [6.5, 8.1, 17.171], [5.72, 5.763, 22.285], [7.061, 4.034, 18.731], [9.531, 8.755, 19.4], [9.312, 3.356, 19.835], [5.522, 4.429, 15.779], [2.22, 7.202, 23.809], [0.533, 2.902, 14.802], [5.72, 0.514, 22.282], [9.22, 7.202, 23.808], [4.559, 7.815, 17.804], [2.334, 2.833, 19.308], [3.968, 4.349, 21.802], [2.048, 4.596, 18.369], [7.47, 9.6, 21.797], [0.414, 2.038, 19.562], [3.968, 9.599, 21.8], [7.596, 1.564, 18.105], [2.218, 9.644, 23.757], [2.22, 0.514, 22.283], [0.471, 6.877, 21.994], [9.22, 0.514, 22.282], [5.72, 1.953, 23.808], [5.72, 4.395, 23.759], [8.989, 0.879, 20.184], [2.68, 4.606, 16.475], [7.47, 3.098, 23.383], [3.971, 1.627, 21.994], [0.262, 3.294, 17.858], [3.97, 6.876, 21.997], [7.468, 4.35, 21.8], [2.217, 4.394, 23.76], [7.434, 2.444, 19.944], [9.221, 5.763, 22.284], [7.756, 7.576, 19.955], [7.64, 10.222, 13.764], [5.793, 7.128, 15.629], [6.452, 3.071, 16.93], [3.912, 1.371, 19.18], [9.22, 4.392, 23.756], [2.304, 5.697, 20.115], [8.626, 10.364, 18.399], [5.721, 9.644, 23.756], [1.018, 9.345, 19.398], [9.038, 4.844, 18.426], [3.97, 3.098, 23.384], [2.786, 7.133, 15.912], [5.772, 1.774, 12.908], [5.867, 6.757, 20.229], [1.318, 8.711, 17.394], [1.006, 7.092, 16.554], [9.017, 6.012, 20.131], [9.927, 2.801, 16.184], [0.101, 0.515, 18.277], [1.914, 4.744, 14.099], [6.652, 1.552, 15.404], [9.055, 8.135, 13.265], [3.775, 8.105, 12.401], [0.154, 6.808, 14.925], [3.488, 9.737, 15.162], [6.607, 5.866, 13.595], [3.154, 9.042, 16.821], [0.072, 0.991, 13.349], [2.904, 9.166, 13.589]]}, "structure_after_r2SCAN": {"cell_angstrom": [10.5, 10.5, 29.0], "elements": "O O O O O Si O Si O O O O Si O Si O Si O Si O O O O Si O Si Si Si O Si O O O Si O Si Si O Si Si O O Si O O Si O Si O O O O O O O Si Si O O O O Si O O O O O O Si O O Si O O O O Hf O Hf Hf Hf Hf O O O O O O O Hf O O O O O O Hf O Hf Hf O O O O O O Hf O O O O Hf O Hf O O O Hf O Hf O O O O Hf O O O O O Hf Hf Hf O O Hf Hf O O Hf O Hf Hf Hf O Ba O O Ga O Ga O Ba O O O O O Ba Ga Ba Ga", "tags": "111010001010100110011111111010010001111111010010001100111010000001000010112111222221212221211121221211112122112121212222221122122212111112112112111111111111111111", "positions_angstrom": [[4.485, 0.926, 10.562], [2.607, 7.755, 9.907], [8.2, 4.469, 12.422], [7.817, 4.798, 7.957], [0.232, 3.64, 11.893], [1.522, 1.25, 6.206], [5.402, 3.393, 7.7], [4.64, 0.647, 6.337], [9.024, 0.844, 15.497], [2.52, 8.545, 5.386], [4.29, 4.283, 9.749], [1.077, 5.396, 6.687], [5.549, 0.339, 9.419], [9.558, 6.74, 7.918], [8.636, 4.002, 6.801], [6.943, 1.052, 9.884], [3.559, 7.124, 11.058], [3.071, 0.876, 6.092], [10.462, 2.067, 8.56], [5.883, 9.232, 9.51], [1.003, 8.367, 13.233], [7.516, 6.941, 9.506], [7.335, 9.552, 16.145], [9.56, 4.812, 11.71], [8.765, 1.753, 11.71], [-0.198, 7.335, 13.456], [7.542, 0.31, 15.122], [1.106, 8.886, 6.104], [6.753, 8.21, 11.765], [4.436, 5.568, 5.705], [0.708, 10.421, 5.643], [0.763, 3.131, 9.487], [4.964, 9.688, 5.704], [10.241, 6.297, 6.499], [1.336, 2.779, 5.601], [7.931, 9.136, 12.394], [3.812, 4.392, 11.278], [8.618, 9.798, 11.085], [2.932, 0.357, 10.87], [8.465, 0.832, 10.487], [2.842, 5.69, 11.336], [9.394, 5.143, 10.112], [2.011, 4.146, 6.233], [9.47, 1.024, 9.232], [1.316, 8.785, 7.73], [4.153, 4.334, 8.185], [1.496, 1.226, 10.994], [5.995, 3.208, 6.176], [0.04, 7.7, 5.721], [4.352, 5.691, 7.326], [2.737, 3.206, 11.547], [-0.161, 6.102, 12.384], [7.597, 3.036, 6.07], [9.241, 5.176, 5.831], [2.76, 10.179, 9.4], [1.272, 2.839, 10.96], [6.348, 7.823, 10.201], [9.753, 3.099, 7.542], [5.031, 6.901, 10.363], [5.626, 4.54, 5.311], [3.855, 8.33, 7.625], [4.02, 8.399, 5.995], [4.667, 7.1, 5.259], [5.421, 1.825, 5.572], [1.115, 1.322, 7.751], [2.91, -0.319, 12.289], [2.792, 3.655, 7.586], [5.012, 0.698, 7.922], [2.661, 8.774, 8.647], [3.067, 4.83, 5.191], [4.932, 4.35, 12.372], [8.626, 5.834, 8.887], [1.693, 0.343, 19.923], [5.531, 1.094, 19.98], [1.994, 1.704, 23.556], [4.639, 2.395, 17.702], [3.653, 6.782, 19.526], [0.228, 5.642, 17.585], [7.244, 8.101, 23.129], [1.992, 5.515, 22.034], [0.243, 8.102, 23.132], [0.244, 2.851, 23.131], [7.244, 6.628, 21.741], [2.252, 8.116, 19.685], [0.243, 9.353, 21.547], [6.742, 9.084, 18.69], [0.244, 1.38, 21.741], [5.495, 6.956, 23.555], [0.244, 4.103, 21.549], [4.06, 5.755, 16.303], [8.991, 9.395, 23.502], [7.362, 6.686, 17.73], [3.463, 10.323, 17.858], [3.829, 5.261, 18.19], [8.992, 1.704, 23.555], [8.304, 3.737, 16.344], [3.744, 8.101, 23.132], [7.242, 1.378, 21.741], [6.161, 8.059, 16.999], [5.493, 5.515, 22.033], [6.89, 3.897, 18.527], [9.248, 8.569, 19.14], [9.117, 3.162, 19.616], [5.411, 4.398, 15.591], [1.993, 6.954, 23.557], [0.398, 2.679, 14.661], [5.492, 0.266, 22.031], [8.993, 6.954, 23.557], [4.196, 7.709, 17.592], [2.112, 2.653, 19.138], [3.741, 4.101, 21.55], [1.877, 4.386, 18.154], [7.243, 9.352, 21.545], [0.207, 1.829, 19.342], [3.741, 9.351, 21.548], [7.382, 1.43, 17.878], [1.991, 9.396, 23.505], [1.993, 0.266, 22.032], [0.244, 6.629, 21.742], [8.993, 0.266, 22.03], [5.493, 1.705, 23.556], [5.493, 4.147, 23.507], [8.766, 0.687, 19.938], [2.564, 4.322, 16.287], [7.243, 2.85, 23.132], [3.744, 1.379, 21.742], [0.072, 3.088, 17.653], [3.743, 6.628, 21.745], [7.241, 4.102, 21.548], [1.99, 4.146, 23.508], [7.229, 2.283, 19.74], [8.994, 5.515, 22.032], [7.493, 7.412, 19.708], [7.465, 10.23, 13.522], [5.434, 7.137, 15.425], [6.247, 2.98, 16.742], [3.73, 1.283, 19.031], [8.993, 4.144, 23.505], [2.095, 5.488, 19.892], [8.387, 10.215, 18.144], [5.494, 9.396, 23.504], [0.725, 9.142, 19.244], [8.865, 4.636, 18.228], [3.743, 2.85, 23.133], [2.485, 6.818, 15.517], [6.478, 2.364, 12.666], [5.612, 6.614, 19.991], [1.153, 8.52, 17.234], [0.814, 6.92, 16.389], [8.776, 5.848, 19.861], [9.732, 2.618, 15.994], [-0.122, 0.307, 18.053], [1.732, 4.59, 13.995], [6.489, 1.524, 15.172], [8.9, 8.141, 13.19], [3.864, 7.695, 12.524], [-0.291, 6.696, 14.926], [3.102, 9.621, 15.071], [6.541, 6.022, 13.57], [2.93, 8.994, 16.756], [0.267, 0.577, 13.441], [2.819, 8.768, 13.552]]}, "run_times": ["melt and quench of 2 cells with the learned potential PET-MAD, 64 runs (162 atoms): 2,363 to 5,085 s each on 4 vCPUs (AMD EPYC, Intel Xeon).", "r²SCAN relaxation, 128 runs (162 atoms): 105 to 721 s each on 16 vCPUs (AMD EPYC, Intel Xeon).", "HSE06 single point, 4 runs (162 atoms): 420 to 1,134 s each on 16 vCPUs (AMD EPYC, Intel Xeon)."]}